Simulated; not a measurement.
{"formula": "La13Au2", "space_group": "P-1", "property": "relaxed structure and formation energy", "method": {"name": "r²SCAN", "program": "dft", "known_error": "On alloys and other crystals with few anions or none in our tests, it missed measured formation enthalpies by 0.05 eV per atom and volumes by 1.5% on average. Its competing phases and elements may have used any of our builds. Put on one zero, their energies agreed within 0.13 meV per atom in nine of ten, but about one magnetic run in fifty ended in another state."}, "notes": ["DFT took every step of the relaxation. No distortion of lower symmetry was looked for, except any that an order of spins or orbitals brings, so the crystal may be unstable against one.", "The values with spin–orbit coupling rest on a further run, with no atom moved and the spins started along c. All the others leave it out.", "The hull is built from a list of measured and predicted phases of these elements, in the same method. Most of those were relaxed by a learned potential and then loosely by DFT, which in a few left the potential's cell as it was.", "In our tests the cohesive energies of 22 transition metals missed by 0.4 eV per atom on average, and a compound carries its elements' errors in proportion.", "The states at the Fermi level are averaged over about 0.1 eV.", "A label such as La1 counts that element's sites, in the structure's order.", "The formation energy is relative to double hcp La and fcc Au.", "Our list of phases has no other structure of this formula, so none was compared."], "caution": "Some of these results are doubtful; see the notes after them.", "values": {"formation_energy_eV_per_atom": -0.216, "energy_above_hull_meV_per_atom": 36, "cohesive_energy_eV_per_atom": 4.08, "band_gap_eV": 0.0, "states_at_fermi_level_per_eV_per_atom": 1.21, "unenhanced_sommerfeld_coefficient_mJ_per_K2_per_mol_of_atoms": 2.85, "density_g_per_cm3": 6.97, "volume_Å3_per_atom": 34.94, "magnetic_order": "antiferromagnetic", "kind_of_order_is_decided_in_this_method": true, "net_moment_μB_per_formula_unit": 0.0, "formation_energy_with_spin_orbit_eV_per_atom": -0.222, "band_gap_with_spin_orbit_eV": 0.0, "states_at_fermi_level_with_spin_orbit_per_eV_per_atom": 1.21, "dimensions_of_bonding": 3, "is_polar": false, "nearest_neighbours_Å": {"La–Au": 3.1, "La–La": 3.39}, "neighbours": {"La1 and La4": "12 La at 3.57 to 4.10 Å", "La2 and La5": "2 Au at 3.12 to 3.41 Å and 10 La at 3.48 to 4.12 Å", "La3": "2 Au at 3.38 and 3.59 Å and 11 La at 3.50 to 4.10 Å", "La6": "1 Au at 3.10 Å and 10 La at 3.39 to 3.92 Å", "La7": "1 Au at 3.22 Å and 12 La at 3.69 to 4.03 Å", "Au": "8 La at 3.10 to 3.59 Å"}, "lowest_mixture_of_other_formulas": [{"formula": "La", "share_of_atoms": 0.6}, {"formula": "La2Au", "space_group": "Pnma", "share_of_atoms": 0.4, "formation_energy_eV_per_atom": -0.632, "structure_is_from": "the Materials Project"}], "energy_above_that_mixture_meV_per_atom": 36}, "structure": {"cell": {"a": 6.707, "b": 8.793, "c": 9.809, "alpha": 68.4, "beta": 77.91, "gamma": 81.22}, "sites": [["La", "1a", 0, 0, 0], ["La", "2i", 0.0488, 0.4275, 0.6967], ["La", "2i", 0.2163, 0.1732, 0.2371], ["La", "2i", 0.2531, 0.5976, 0.951], ["La", "2i", 0.2625, 0.9867, 0.6397], ["La", "2i", 0.4764, 0.3615, 0.4227], ["La", "2i", 0.4732, 0.7892, 0.1602], ["Au", "2i", 0.1264, 0.7793, 0.4446]], "relaxed_in": "r²SCAN", "before_relaxation": {"source": "a calculated one from the Alexandria database", "space_group": "P-1", "cell": {"a": 6.64, "b": 8.744, "c": 9.684, "alpha": 68.31, "beta": 78.59, "gamma": 81.45}, "sites": [["La", "1a", 0, 0, 0], ["La", "2i", 0.0518, 0.4237, 0.6999], ["La", "2i", 0.2099, 0.1752, 0.235], ["La", "2i", 0.247, 0.5956, 0.9547], ["La", "2i", 0.2723, 0.9857, 0.6428], ["La", "2i", 0.4672, 0.3668, 0.4185], ["La", "2i", 0.4737, 0.7943, 0.1582], ["Au", "2i", 0.1279, 0.7823, 0.4461]]}}, "notes_on_the_results": {"notes": ["Started from a learned potential's guess instead, DFT relaxes the crystal into another form, which isn't clearly lower.", "DFT often gives a metal weak moments that the real one lacks, so this one's may not be real."]}, "run_times": {"relaxation_and_ground_state": ["The learned potential PET-MAD, first guess at the structure, which DFT may not use (15 atoms): 15 s on 4 vCPUs (AMD EPYC).", "r²SCAN single point, 36 runs (15 atoms): from 13 s (72 k-points, light settings) to 6.0 min (180 k-points, spin-polarised) on 16 vCPUs (AMD EPYC), summing to 57 min.", "r²SCAN relaxation, 5 runs (15 atoms): from 32 s (80 k-points, 5 steps) to 6.4 min (80 k-points, spin-polarised, 7 steps) on 16 vCPUs (AMD EPYC), summing to 15 min.", "r²SCAN single point with band energies (15 atoms, 180 k-points, bands at 250 k-points, spin-polarised): 13 min on 16 vCPUs (Intel Xeon).", "r²SCAN single point with density of states (15 atoms, 45 k-points, 360-point k-mesh for the density of states, spin-polarised): 2.6 min on 16 vCPUs (AMD EPYC).", "r²SCAN+SOC single point with density of states (15 atoms, 45 k-points, 360-point k-mesh for the density of states): 15 min on 16 vCPUs (AMD EPYC).", "Together these used 28 vCPU-hours."]}}